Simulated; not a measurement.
{"formula": "Bi2FeO(SeO3)2Cl3", "space_group": "P2_1/m", "property": "lattice thermal conductivity", "of": {"temperature_K": 300}, "method": {"name": "the phonons' Boltzmann equation with three-phonon, four-phonon and isotope scattering but none by spins, and wave-like tunnelling between branches, on forces from r²SCAN+U+rVV10", "program": "The DFT code, phono3py 4.13 and FourPhonon 1.3, with our own scripts for the force constants", "known_error": "Our test against measurement left out runs that failed such a check."}, "notes": ["The forces are those of the antiferromagnetic state that was calculated, at 0 K. Heat that the spins carry is left out, and so is their scattering of phonons. That scattering would lower the lattice's part, above all where the spins are disordered. In our test at 300 K, MnF₂, MnO and MnTe, and NiO and Fe₂O₃ with a U, came out at 0.7 to 1.4 times their measured conductivities, but Cr₂O₃ at 3.4 times.", "An element's sites are numbered in the order in which the structure lists them.", "Wavevectors q are in the reciprocal axes of the conventional cell.", "The vibrations are calculated without spin–orbit coupling, which can shift them with such heavy atoms.", "The remaining notes are on the crystal's structure and ground state.", "In our tests on oxides, the gap in r²SCAN with a U missed measured ones by 0.5 eV on average, and was about as often too wide as too narrow.", "r²SCAN+U+rVV10 can choose the wrong magnetic order, or give one to a crystal that really has none."], "caution": "Some of these results are doubtful; see the notes after them.", "values": {"conductivity_W_per_m_K": null}, "structure": {"cell": {"a": 8.518, "b": 7.123, "c": 8.599, "beta": 107.11}, "sites": [["Bi", "2e", 0.2176, 0.25, 0.7717], ["Bi", "2e", 0.3083, 0.25, 0.2605], ["Fe", "2a", 0, 0, 0], ["Se", "2e", 0.7584, 0.25, 0.6781], ["Se", "2e", 0.8935, 0.25, 0.2889], ["Cl", "2e", 0.48, 0.25, 0.0275], ["Cl", "4f", 0.3824, 0.0142, 0.6182], ["O", "2e", 0.099, 0.25, 0.3759], ["O", "2e", 0.1059, 0.25, 0.0187], ["O", "2e", 0.934, 0.25, 0.6288], ["O", "4f", 0.1294, 0.5616, 0.8436], ["O", "4f", 0.2068, 0.562, 0.185]], "relaxed_in": "r²SCAN+U+rVV10 (U = 2.5 eV on Fe)", "starting_structure": "a measured one from the Crystallography Open Database"}, "ground_state": {"method": "r²SCAN+U+rVV10", "program": "dft", "energy_above_hull_meV_per_atom": 0, "magnetic_order": "antiferromagnetic"}, "notes_on_the_results": {"notes": ["The conductivity isn't settled, since much of the heat would pass by tunnelling between modes, which this method overestimates in a crystal of weakly bound layers, chains or molecules.", "The solution itself came to 1.00 W/(m K), as a mean over directions. That and the figures below may be far off, and count as no values. The force constants were fitted to the forces in 70 randomly displaced supercells, with Born charges found by perturbation theory with PBEsol+U, on the crystal as relaxed in that, with a U of 3.5 eV on Fe.", "By direction, the solution came to 0.69 W/(m K) along a, 1.53 along b and 0.83 along c, and its principal values are 0.64, 0.84 and 1.53. The lowest lies 12° from the normal to b and c. The lowest isn't settled, since much of it is tunnelling between modes, which this method overestimates across weakly bound layers or chains.", "The heat capacity is 2.06 MJ/(m³ K). In displacements as large as classical thermal motion's, the cubic forces are 15% of the harmonic ones. The strongest bonds set that figure, which says little of a loosely held atom. Over all the modes, most of which carry little heat, the phonons' widths are on average 3.7% of their frequencies. Four-phonon collisions make 11% of the scattering of those that carry the heat.", "Half of the heat is carried by phonons below 37 cm⁻¹, and nine tenths below 273, in a spectrum that reaches 841 and whose widest gap runs from 719 to 797. Half is carried by free paths of over 8.1 nm, in modes that hold 0.92% of the heat capacity. Half is carried by phonons that are faster than 1.6 km/s, and half by those that live longer than 4.7 ps. These medians follow whichever modes still carry the heat, so more scattering can raise them.", "By frequency, in steps of 50 cm⁻¹ from zero, the shares of the heat are 60, 15, 7, 2, 4, 2, 1, 2, 1 and 1%, with 4% above 500. By branch, counted from the lowest at each wavevector, the first 6 carry 19, 22, 19, 2, 1 and 2%, and the other 84 together 35%.", "These are the 8 modes with the largest shares of the heat on this mesh of 175 wavevectors, each with its number of equivalent wavevectors, its frequency, speed and lifetime, and their joint share: branch 3 at q = (0, 1/7, 0), ×2, 32 cm⁻¹, 4.1 km/s, 9.2 ps, 3.3%; branch 2 at q = (0, 1/7, 1/5), ×4, 23 cm⁻¹, 2.3 km/s, 15 ps, 3.3%; branch 2 at q = (0, 1/7, 0), ×2, 14 cm⁻¹, 2.0 km/s, 35 ps, 3.0%; branch 2 at q = (1/5, 1/7, 0), ×4, 24 cm⁻¹, 2.1 km/s, 16 ps, 2.8%; branch 1 at q = (0, 1/7, 0), ×2, 13 cm⁻¹, 2.1 km/s, 30 ps, 2.7%; branch 1 at q = (0, 0, 1/5), ×2, 16 cm⁻¹, 1.8 km/s, 28 ps, 2.4%; branch 3 at q = (0, 0, 1/5), ×2, 25 cm⁻¹, 2.7 km/s, 12 ps, 2.3%; branch 3 at q = (1/5, 0, 0), ×2, 26 cm⁻¹, 2.8 km/s, 10 ps, 2.1%. The modes nearest Γ also stand for the longer waves that the mesh misses, so their shares, and those of the lowest frequencies, depend on the mesh.", "It would be 10% higher without four-phonon scattering, the same with one isotope of each element, and the same by relaxation times, which treat every collision as resisting the flow. Tunnelling between modes gives 30% of it, or 0.30 W/(m K), which is left out of the shares of the heat above. Our own correction for the longest sound waves, which phono3py's mesh samples poorly, gives 11% of the conductivity. In grains of 100 nm, whose walls scatter every phonon, it is 0.90 W/(m K), or 90% as much. That includes 0.30 W/(m K) of tunnelling, which was calculated again with the walls' scattering added to the modes' widths. Of the heat in those grains, tunnelling aside, half is carried below 43 cm⁻¹ and nine tenths below 320, and the lowest three branches carry 53%. Tunnelling isn't calculated again for the mean values without four-phonon scattering and with one isotope of each element, but is held at 0.30 W/(m K).", "By the fitted force constants, the lowest optical mode at Γ is 42 cm⁻¹, with 78% of its kinetic energy on Bi (43% on Bi2 and 35% on Bi1) and 11% on Se; and the lowest mode of the waves that double the cell, at q = (0, 1/2, 1/2), is 24 cm⁻¹, with 71% of its kinetic energy on Bi (39% on Bi2 and 32% on Bi1) and 11% on Cl. Under 40 cm⁻¹ the fit can be off by tens of cm⁻¹, and can hide a weak instability. A mode can be low because its atoms are heavy, so these shares needn't show which atom is held most loosely.", "A separate calculation of its harmonic spectrum, by frozen waves, found no imaginary mode at its own wavevectors."]}, "run_times": {"this_property": ["Drawing of randomly displaced supercells: 3 s on 4 vCPUs (AMD EPYC).", "r²SCAN+U+rVV10 single point, 74 runs (spin-polarised): from 20 s (120 atoms, 2 k-points) to 2.9 min (150 atoms, 2 k-points) on 16 vCPUs, summing to 85 min.", "PBEsol+U single point (30 atoms, 24 k-points, spin-polarised): 22 s on 16 vCPUs (Intel Xeon).", "PBEsol+U relaxation, 2 runs (30 atoms, spin-polarised): 44 s (24 k-points, 11 steps) and 93 s (90 k-points, 2 steps) on 16 vCPUs (Intel Xeon).", "PBEsol+U single point with band energies, 3 runs (30 atoms, 90 k-points, spin-polarised): from 90 s (bands at 15 k-points) to 94 s (bands at 53 k-points) on 16 vCPUs, summing to 4.6 min.", "PBEsol+U DFPT permittivity and Born charges with their ground state (30 atoms, 36 k-points, further k-points of its own for the field's response, spin-polarised): 5.7 min on 16 vCPUs (Intel Xeon).", "phono3py and FourPhonon, phonon Boltzmann transport with three-phonon scattering and randomly sampled four-phonon processes, after a fit of force constants to given forces (30 atoms, 175 three-phonon q-points): 11 min on 16 vCPUs (AMD EPYC).", "Together these used 29 vCPU-hours."]}}